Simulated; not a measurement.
{"step": "CH3NC(CH3)O* → CH3CNCH3* + O*", "face": "Cu(111)", "about": "Part of a network of reactions for the thermal atomic layer deposition of Cu on itself. The slab was cut from the crystal at rev-vdW-DF2's lattice (a = 3.608 Å), and is 6.2 Å thick, with its lowest 50% of atoms held. In rev-vdW-DF2's tests of this slab with Cl, CO and an adatom, a finer k-mesh than the energies' moved an energy of adsorption by up to 0.02 eV (1.4%), a wider cell (where the site was the same) by 0.03 eV (2.2%), and more held layers by 0.04 eV (3.0%), where the percentages are of those energies' mean size.", "method": "Plane-wave PAW DFT in our DFT code. rev-vdW-DF2 made the structures and vibrations, from starts that learned potentials proposed, and r²SCAN+rVV10, optB88-vdW and RPBE are single points on those structures. optB88-vdW is close kin to rev-vdW-DF2, so their agreement shows little, and RPBE has no dispersion, so it binds large fragments too weakly. A star marks what is adsorbed. Each fragment is alone in its cell on a clean face, where a film that grows is crowded and rough. Energies are electronic, with no zero-point energy unless they say so. The slab is Cu64, with its lowest 32 atoms held, in a cell of 0.90 nm² by 25 Å, with a dipole correction. Its k-mesh is 2×2 shifted for structures and 4×4 shifted for energies, which are extrapolated from a Gaussian smearing of 0.2 eV. Each energy had a search for lower electronic states. rev-vdW-DF2's also tested for a magnet, and the other methods have spin only where it found one. Wavenumbers are with the slab held still, so by the reduced mass the stretch of a bond to one of its atoms is too low, by up to about half where that atom is much the lighter. Reactants and products are each at their lowest found, and apart, from runs that aren't among those timed here. Atoms count as bonded within 1.22 times the sum of their covalent radii plus 0.1 Å, and hollows of different stacking aren't told apart.", "search": "The learned potential PET-MAD began 18 scans and 40 guesses with the bonds half made, and refined the lowest, which it also tried at 24 other places. Another learned potential climbed from 32 copies of the lowest tops. DFT tried 4 of the lowest paths, and a lower one may exist. Moves between sites and conformers are taken to be faster than the step. One calculator jumped between all these structures, which is the likely cause of any warning on its trajectory's energy.", "known_errors": ["Against 15 barriers of small molecules on Ru, Rh, Ir and NiAl, derived from measurements (three are those of functionals that match molecular beams, one of them RPBE), the mean absolute error was 0.41 eV (46% of the mean size) in rev-vdW-DF2, 0.50 (55%) in r²SCAN+rVV10, 0.35 (39%) in optB88-vdW and 0.16 (18%) in RPBE. On average rev-vdW-DF2 put the 7 from the gas 0.56 eV (77%) too low, the 5 splittings on the surface 0.29 eV (31%) too low and the 3 recombinations 0.28 eV (22%) too high. In rev-vdW-DF2, 29 differences between them of over 0.2 eV (0.87 on average) were 58% off, and 86% had the right sign. So rev-vdW-DF2 missed our pass mark (0.2 eV and 25%, with differences under 50% off and 85% right in sign). RPBE met it. Trends between faces are barely tested. No measured case had a halogen, a precursor or a large ligand, or was on Mo or a silicide.", "A random 162 steps were searched again on PET-MAD alone, about three times as hard and from another seed. In rev-vdW-DF2 its top was over 0.1 eV lower (about 14% of a typical barrier) in 24, and that much higher in 11. Only 10 of the lower ones were converged saddles that lead to the products, and those were at most 0.5 eV lower.", "As a test of the program alone, VASP made r²SCAN+rVV10 single points on the same structures for 1099 steps of smaller fragments without spin. Its barriers differed from our DFT code's by a mean 0.004 eV (0.6% of their mean size), and by at most 0.03."], "outcome": "The top is a saddle that was converged on DFT's forces, with a negative curvature along its mode. DFT relaxations from its two sides gave the structures before and after it. Those could stop at 0.05 eV/Å, so either may be a shelf and no true minimum.", "top_above_the_reactants_eV": {"rev-vdW-DF2": 1.81, "r²SCAN+rVV10": 1.79, "optB88-vdW": 1.84, "RPBE": 2.15, "range": "0.36 eV, 19% of their mean size (0.05 eV without RPBE)"}, "reaction_energy_eV": {"rev-vdW-DF2": 1.27, "r²SCAN+rVV10": 1.11, "optB88-vdW": 1.29, "RPBE": 1.57, "range": "0.46 eV, 35% of their mean size (0.18 eV without RPBE)", "signs": "agree"}, "rates": {"about": "By transition-state theory, at kT/h over the highest in free energy of the top and the two sides, with no tunnelling, diffusion or count of equivalent paths. Where two fragments meet, a constant is per site, and is to be multiplied by both coverages. The adsorbate's atoms vibrate harmonically on a rigid slab, with imaginary modes and those under 50 cm⁻¹ raised to that, which understates the entropy of what is loosely bound.", "°C": [200, 300, 400], "forward": {"rev-vdW-DF2_zero_point_change_to_the_top_eV": -0.08, "rev-vdW-DF2_prefactor_over_the_top_at_300_°C_per_s": "1.7e+12", "log10_rate_constant_per_s": {"rev-vdW-DF2": [-6.3, -3.0, -0.7], "r²SCAN+rVV10": [-6.0, -2.7, -0.5], "optB88-vdW": [-6.5, -3.2, -0.9], "RPBE": [-9.8, -5.9, -3.2], "range": [3.8, 3.2, 2.7], "range_without_RPBE": [0.5, 0.5, 0.4]}}, "backward": {"rev-vdW-DF2_zero_point_change_to_the_top_eV": -0.01, "rev-vdW-DF2_prefactor_over_the_top_at_300_°C_per_s": "2.1e+12", "log10_rate_constant_per_s": {"rev-vdW-DF2": [6.6, 7.6, 8.3], "r²SCAN+rVV10": [5.2, 6.5, 7.4], "optB88-vdW": [6.6, 7.6, 8.3], "RPBE": [6.3, 7.4, 8.1], "range": [1.4, 1.1, 0.9], "range_without_RPBE": [1.4, 1.1, 0.9]}}}, "in_rev-vdW-DF2": {"apart": {"CH3NC(CH3)O*": "N to 1 Cu; O to 1 Cu", "CH3CNCH3*": "C to 2 Cu; N to 1 Cu", "O*": "O to 3 Cu"}, "along_the_path": {"before": {"eV_against_the_top_on_the_structures_mesh": -1.88, "parting_C6–O11_Å": 1.28, "bonded": "N to 1 Cu; O to 1 Cu"}, "top": {"eV_against_the_top_on_the_structures_mesh": 0.0, "parting_C6–O11_Å": 1.91, "bonded": "N to 1 Cu; C to 1 Cu; O to 3 Cu"}, "after": {"eV_against_the_top_on_the_structures_mesh": -0.63, "parting_C6–O11_Å": 3.49, "bonded": "N to 1 Cu; C to 1 Cu; O to 3 Cu"}}, "at_the_top": {"bonds_to_the_slab_Å": {"N5–Cu(s)": [1.99], "C6–Cu(s)": [1.97], "O11–Cu(s)": [1.93, 1.96, 2.02]}, "own_bonds_Å": {"C1–N5": 1.46, "N5–C6": 1.29, "C6–C7": 1.49}, "bader_charge_e": -0.93, "bader_charges_e": {"C1": 0.33, "N5": -1.17, "C6": 0.61, "C7": 0.04, "O11": -0.9}, "work_function_eV": {"clean": 5.02, "with_it": 4.12}, "d_band_centre_of_the_bonded_atoms_when_clean_eV": -2.44, "largest_move_of_a_slab_atom_Å": 0.16, "wavenumbers_cm-1": "360i 63 81 120 129 173 208 230 245 294 330 402 474 629 874 959 1016 1056 1059 1126 1335 1365 1400 1416 1429 1439 1506 2915 2924 2975 2985 3026 3045", "structure_Å": "C1 0.00 0.00 3.13; H2 -0.76 -0.74 2.84; H3 -0.47 0.78 3.75; H4 0.78 -0.51 3.71; N5 0.59 0.56 1.91; C6 1.31 1.64 1.91; C7 1.58 2.52 3.09; H8 0.64 3.01 3.39; H9 1.95 1.92 3.94; H10 2.31 3.29 2.85; O11 3.06 1.25 1.25; Cu(s) 0.46 -0.21 0.08; Cu(s) 1.73 2.20 0.07; Cu(s) 4.38 2.12 0.10; Cu(s) 3.08 -0.25 0.03"}}, "run_times": ["a search for a fragment's poses with the learned potential PET-MAD (75 atoms): 771 s on 16 vCPUs (Intel Xeon).", "a search for a step's saddles with the learned potential PET-MAD (75 atoms): 1,650 s on 16 vCPUs (AMD EPYC).", "rev-vdW-DF2 search for a saddle and its ends in our DFT code, with the learned potential PET-MAD choosing the steps, 2 runs (75 atoms): 1,395 to 2,247 s each on 16 vCPUs (Intel Xeon).", "rev-vdW-DF2 relaxation of a slab in our DFT code (64 atoms): 33 s on 16 vCPUs (AMD EPYC).", "rev-vdW-DF2 single point on a slab in our DFT code, with a search for lower electronic states, 3 runs (64 to 75 atoms): 22 to 511 s each on 16 vCPUs (AMD EPYC).", "r²SCAN+rVV10 single point on a slab in our DFT code, with a search for lower electronic states, 2 runs (64 to 75 atoms): 210 to 435 s each on 16 vCPUs (AMD EPYC, Intel Xeon).", "optB88-vdW single point on a slab in our DFT code, with a search for lower electronic states, 2 runs (64 to 75 atoms): 69 to 73 s each on 16 vCPUs (AMD EPYC, Intel Xeon).", "RPBE single point on a slab in our DFT code, with a search for lower electronic states, 2 runs (64 to 75 atoms): 50 to 83 s each on 16 vCPUs (AMD EPYC).", "searches for saddles and their ends with a learned potential, and not DFT (75 atoms): 15 s on one shared H100.", "rev-vdW-DF2 force constants of an adsorbate by finite differences in our DFT code, 2 runs (75 atoms): 482 to 629 s each on 16 vCPUs (AMD EPYC)."]}